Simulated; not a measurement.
{"formula": "ThC", "space_group": "Fm-3m", "property": "relaxed structure and ground state", "method": {"name": "r²SCAN", "program": "dft", "spin_orbit_shift_from": {"band gap": "r²SCAN+SOC", "formation energy": "r²SCAN+SOC"}, "in_general": "The crystal is relaxed with density functional theory in a plane-wave PAW code, using r²SCAN, a meta-GGA functional, with spin. DFT starts from a learned potential's guess (PET-MAD or PET-OMat) where that lies near the starting structure, and from the starting structure too where the guess goes far. A few collinear magnetic orders are tried wherever a moment survives, and the relaxation keeps the starting symmetry unless such an order lowers it. All this is at 0 K, for perfectly ordered crystals, without zero-point energy, spin–orbit coupling, a Hubbard U or long-range dispersion forces."}, "notes": ["Thorium has no stable isotope, so this crystal is radioactive."], "structure": {"cell": {"a": 5.364}, "sites": [["Th", "4a", 0, 0, 0], ["C", "4b", 0.5, 0.5, 0.5]], "relaxed_in": "r²SCAN", "starting_structure": "a calculated one from the Materials Project", "before_relaxation": {"space_group": "Fm-3m", "cell": {"a": 5.363}, "sites": [["Th", "4a", 0, 0, 0], ["C", "4b", 0.5, 0.5, 0.5]]}}, "values": {"volume_Å3_per_atom": 19.29, "density_g_per_cm3": 10.51, "formation_energy_eV_per_atom": -0.413, "cohesive_energy_eV_per_atom": 7.19, "band_gap_eV": 0.0, "formation_energy_with_spin_orbit_eV_per_atom": -0.438, "band_gap_with_spin_orbit_eV": 0.0, "magnetic_order": "none"}, "notes_on_the_results": {"notes": ["Relaxed ThC: space group Fm-3m, 2 atoms in the primitive cell, 19.29 Å³ per atom, 10.51 g/cm³", "Neighbours: Th has 6 C at 2.68 Å and 12 Th at 3.79 Å [ThC₆ octahedron]. C has 6 Th at 2.68 Å.", "Formation energy: −0.413 eV per atom, from fcc Th (space group Fm-3m) and graphite (space group P6_3/mmc).", "Cohesive energy: 7.19 eV per atom, from free atoms. The elements' own are Th 5.94, C 7.61. Th's measured enthalpy of sublimation is 6.2 eV (the OECD NEA's Chemical Thermodynamics). The method's error in an element's own can carry over to a compound's. The calculated values leave out spin–orbit coupling, which raises the cohesive energy of this crystal by 0.03 eV per atom, to 7.22. That estimate combines the change in its formation energy with those in the elements' own cohesive energies.", "Magnetism: no moments. No lower state came from starting with parallel spins.", "Band gap (r²SCAN): none, so it is a metal. The density of states at the Fermi level, averaged over about 0.1 eV, is 0.40 per eV per atom.", "In r²SCAN it is a metal with spin–orbit coupling and without it. The coupling raises the density of states at the Fermi level by 0.13 per eV per atom, to 0.53.", "In r²SCAN the coupling lowers the formation energy by 0.025 eV per atom, to −0.438."]}, "run_times": {"this_calculation": ["r²SCAN single point, 4 runs (2 atoms): from 3 s (11×11×11 k-mesh, light settings) to 5 s (11×11×11 k-mesh, spin-polarised, light settings) on 4 vCPUs (AMD EPYC), summing to 16 s.", "r²SCAN relaxation, 2 runs (2 atoms, 4 steps): 5 s (14×14×14 k-mesh) and 7 s (5,488 k-points) on 4 vCPUs (AMD EPYC).", "r²SCAN single point with band energies (2 atoms, 11×11×11 k-mesh, bands at 177 k-points): 6 s on 4 vCPUs (AMD EPYC).", "r²SCAN single point with density of states (2 atoms, 15×15×15 k-mesh): 7 s on 4 vCPUs (AMD EPYC).", "r²SCAN+SOC single point with density of states (2 atoms, 15×15×15 k-mesh): 12 s on 4 vCPUs (AMD EPYC).", "Together these used 3.5 vCPU-minutes."]}}